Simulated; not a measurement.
{"subject": "A step of wet etching: the Si–N bond of Si(NHSiH₃)₂(OH)–NHSiH₃, attacked in water by water, helped by HF, with 3 further water molecules", "context": "The cluster is a free molecule that stands for one site of silicon nitride, with no lattice to hold it. The etchant is met in dilute HF. Clusters and etchants are crossed systematically, so this needn't be a workable etch, and one step's rate isn't a film's etch rate.", "cluster_smiles": "O[Si:1](N[SiH3])(N[SiH3])[NH:2][SiH3]", "etchant_smiles": "[OH2:3].F", "numbered_atoms": "1 is the centre, 2 leaves it, and 3 or an atom like it attacks. Protons on N, O, S and halogens are free to move, so the names are of the starting forms.", "total_charge": 0, "method": {"search": "A learned potential (OrbMol-v2), with a correction for the solvent that we fitted to DFT, searched at random for the complexes, intermediates and saddles, with protons passing directly or by way of the other molecules. It kept only paths on which the named etchant breaks the named bond, though a water may bind the centre too, and which leave the cluster's other bonds whole. So an attack by another of the molecules, on another bond or on a capping group may be faster. Most of that search ran on a quicker network that we taught to copy the potential, which then refined the lowest. All structures are closed shells, so no path by way of radicals, or of the solid's own electrons and holes, was searched.", "structures_and_vibrations": "B3LYP-D4 in PySCF, in a C-PCM continuum of water with SMD's radii (but at least 2 Å for metals), then converged the lowest candidates, followed each saddle downhill to both its ends by relaxations in short steps, and gave the vibrations, by differences of its forces. Its basis is def2-SVP on H to F, and def2-TZVP on heavier atoms without the main groups' f functions, with diffuse functions on N, chalcogens and halogens. Every structure, vibration and energy here is from DFT or beyond. ", "energies": "Final energies are single points by PySCF, in the def2-TZVPD basis with density fitting, in SMD's continuum of water at 25 °C, with SMD18's radii for Br and I and at least 2 Å for each metal. Elements past Kr have def2's scalar-relativistic core potentials, and there is no other relativity, no spin–orbit coupling and no counterpoise correction. The second continuum is C-PCM, with 1.2 times the van der Waals radii (1.32 Å for H, and at least 2.4 Å for metals) and no surface tensions. The values in a vacuum are on the same structures. There most ions with two or more negative charges don't bind their last electrons, which only the basis holds in. CCSD(T) is a composite estimate of its basis limit in a vacuum, with ωB97M-V's solvation energy added: Hartree–Fock in quadruple zeta, MP2's correlation extrapolated from triple and quadruple zeta (both by PySCF), and Psi4's DLPNO-CCSD(T) less its local MP2 in triple zeta, with its normal cut-offs, but for a tight one on pairs and looser ones on triples. The bases are jun-cc-pV(n+d)Z for H, B to F and Al to Cl, cc-pwCVnZ for the d block, and aug-cc-pwCVnZ less its highest diffuse shell for the heavier p block, with core potentials from Cu on. The d block's outer cores and the heavier p block's d shells are correlated, and other cores are frozen. On 14 small reactions of ours, the local approximation was 0.014 eV (0.6% of their mean size) from canonical CCSD(T) on average, and at most 0.04 eV (3%), and bound every complex a little too weakly.", "charges_and_bond_orders": "Charges, Wiberg's bond orders (both in intrinsic atomic orbitals) and frontier levels are ωB97M-V's in SMD. Atoms are numbered by their lines in that point's own structure, and angles are in degrees.", "free_energies": "A free energy adds to each method's energy the zero-point and thermal terms of a rigid rotor and harmonic oscillator, with Grimme's free-rotor entropy for soft modes, at 1 mol/L. Each state is the lowest arrangement that was found for it, with no symmetry number or entropy of conformers, so values are for one bond. Changes of conformer and of hydrogen bonds, the moves of protons away from an intermediate's centre or within the reactants' and products' complexes, and a metal's uptake of water are all taken to be fast.", "barriers_and_rates": "The barrier is the largest rise in free energy along the path, from the separate reactants, their complex, or any intermediate that is reached before that rise's top. B3LYP-D4, with estimated thermal terms, judges which minima off the path are so reached. But where such a minimum seemed deep enough to raise the barrier, and its way in lay within about 30 kJ/mol of that top, ωB97M-V at 25 °C settles it for all methods. Every method's barrier is along the path that is lowest by ωB97M-V, which needn't be its own lowest. Rates are Eyring's, with no tunnelling or recrossing. The continuum is that of pure water at 25 °C at every temperature, which is a rough stand-in for a hot or concentrated bath, and its own entropy is counted in the energy. Bringing molecules together costs a gas's entropy here, so a barrier from the separate reactants probably grows too fast with temperature, by roughly 15 kJ/mol in 100 K, and these rates give no reliable activation energy."}, "known_errors": "These calculations missed their check against measurements, in every method. On 31 measured rates of molecules in water, ωB97M-V's barriers are 13 kJ/mol (17%) off on average, which is over a hundredfold in rate. It orders 49 of 53 clearly different pairs of molecules' rates rightly, but its differences are about as far off as the measured ones are large. Against 19 etch rates of Si, Ge and their compounds, each taken as one site's barrier, it's 27 kJ/mol (30%) off, and orders only 16 of 21 clear pairs rightly, so it doesn't predict selectivities. Its 22 activation energies are 30 kJ/mol (51%) too low on average. No molecule tested an oxidation, fluoride's attack on Si, or any bond of Si or Ge but Si–O, and nothing tested HfO₂, ZrO₂, a low-k film or any III–V compound but AlN. For Si–N bonds, ωB97M-V's barriers are 38 kJ/mol (40%) too low on average against six etch rates of silicon nitride, and they wrongly make it faster than silica in dilute HF. Water's own path also runs in such a bath, so a barrier above water's doesn't mean that this etchant slows the step. In our own tests, three new searches in place of the one, with an earlier and less thorough way of following them up, moved 102 barriers by 4 kJ/mol (6%) on average, 13 of them by over 10, and by at most 26. Converging and vibrating the structures again in a triple-zeta basis on every atom moved 21 smaller cases' barriers by 1.2 kJ/mol (1.4%) on average, and by at most 4. The forces leave out the grid's response. Adding it, on a finer grid, moved 34 structures' free energies by 0.3 kJ/mol on average (0.4% of a typical barrier), and by at most 3.", "separate_reactants": {"about": "The zero of every level is the cluster alone at 1 mol/L, and the etchant together with its waters at 1 mol/L, each in the continuum.", "cluster": {"centre": "Si2", "centre's_charge": 1.81, "centre's_neighbours": [{"atoms": "Si2–N7", "group": "NH(Si), which leaves", "length_ang": 1.717, "bond_order": 0.75, "charge": -1.2, "hydrogen_bonds_accepted": 0}, {"atoms": "Si2–O1", "group": "OH", "length_ang": 1.654, "bond_order": 0.74, "charge": -0.91, "hydrogen_bonds_accepted": 0, "angle_from_the_leaving_atom": 113}, {"atoms": "Si2–N3", "group": "NH(Si)", "length_ang": 1.715, "bond_order": 0.76, "charge": -1.2, "hydrogen_bonds_accepted": 0, "angle_from_the_leaving_atom": 108}, {"atoms": "Si2–N5", "group": "NH(Si)", "length_ang": 1.712, "bond_order": 0.77, "charge": -1.2, "hydrogen_bonds_accepted": 0, "angle_from_the_leaving_atom": 109}], "highest_filled_eV": -9.811, "lowest_empty_eV": 0.802}, "etchant_with_its_waters": {"molecules": "HF + 4 H₂O", "highest_filled_eV": -11.544, "imaginary_modes_counted_as_real_per_cm": ["13i"]}}, "mechanism": "associative: the centre takes a new group, and the bond breaks afterwards", "lowest_path_found": [{"point": "the reactants' complex", "molecules": "Si₄H₁₃N₃O + HF + 4 H₂O", "free_energy_at_25_C_kJ_per_mol": {"ωB97M-V": 24.9, "PBE0-D3(BJ)": 18.8, "r²SCAN-D4": 15.5, "LC-ωPBE-D3(BJ)": 24.6, "ωB97M-V in C-PCM": 26.7}, "energy_without_thermal_terms_by_ωB97M-V_kJ_per_mol": -37.3, "centre": "Si2", "centre's_charge": 1.79, "centre's_neighbours": [{"atoms": "Si2–N7", "group": "NH(Si), which leaves", "length_ang": 1.735, "bond_order": 0.73, "charge": -1.17, "hydrogen_bonds_accepted": 1}, {"atoms": "Si2–O1", "group": "OH", "length_ang": 1.647, "bond_order": 0.74, "charge": -0.89, "hydrogen_bonds_accepted": 1, "angle_from_the_leaving_atom": 110}, {"atoms": "Si2–N3", "group": "NH(Si)", "length_ang": 1.712, "bond_order": 0.77, "charge": -1.19, "hydrogen_bonds_accepted": 0, "angle_from_the_leaving_atom": 106}, {"atoms": "Si2–N5", "group": "NH(Si)", "length_ang": 1.712, "bond_order": 0.78, "charge": -1.19, "hydrogen_bonds_accepted": 0, "angle_from_the_leaving_atom": 114}]}, {"point": "saddle 1", "what": "Between the two ends of its descents, Si2–O11 forms.", "unstable_mode_per_cm": "44i", "that_mode_mostly_changes": ["Si2–O11"], "free_energy_at_25_C_kJ_per_mol": {"ωB97M-V": 61.4, "PBE0-D3(BJ)": 67.0, "r²SCAN-D4": 60.5, "LC-ωPBE-D3(BJ)": 65.2, "ωB97M-V in C-PCM": 66.3}, "energy_without_thermal_terms_by_ωB97M-V_kJ_per_mol": -15.0, "centre": "Si2", "centre's_charge": 1.8, "centre's_neighbours": [{"atoms": "Si2–N7", "group": "NH₂(Si), which leaves", "length_ang": 1.892, "bond_order": 0.5, "charge": -0.94, "hydrogen_bonds_accepted": 0}, {"atoms": "Si2–O1", "group": "OH", "length_ang": 1.612, "bond_order": 0.84, "charge": -0.93, "hydrogen_bonds_accepted": 0, "angle_from_the_leaving_atom": 98}, {"atoms": "Si2–N3", "group": "NH(Si)", "length_ang": 1.699, "bond_order": 0.78, "charge": -1.2, "hydrogen_bonds_accepted": 0, "angle_from_the_leaving_atom": 102}, {"atoms": "Si2–N5", "group": "NH(Si)", "length_ang": 1.699, "bond_order": 0.83, "charge": -1.18, "hydrogen_bonds_accepted": 0, "angle_from_the_leaving_atom": 99}, {"atoms": "Si2–O11", "group": "OH₂", "length_ang": 2.788, "bond_order": 0.08, "charge": -0.78, "hydrogen_bonds_accepted": 0, "angle_from_the_leaving_atom": 176}]}, {"point": "intermediate 1", "what": "an adduct", "molecules": "Si₄H₁₆N₃O₂⁺ + F⁻ + 3 H₂O", "free_energy_at_25_C_kJ_per_mol": {"ωB97M-V": 50.1, "PBE0-D3(BJ)": 51.1, "r²SCAN-D4": 43.6, "LC-ωPBE-D3(BJ)": 48.5, "ωB97M-V in C-PCM": 56.9}, "energy_without_thermal_terms_by_ωB97M-V_kJ_per_mol": -33.8, "centre": "Si2", "centre's_charge": 1.76, "centre's_neighbours": [{"atoms": "Si2–N7", "group": "NH₂(Si), which leaves", "length_ang": 2.018, "bond_order": 0.4, "charge": -0.93, "hydrogen_bonds_accepted": 0}, {"atoms": "Si2–O1", "group": "OH", "length_ang": 1.643, "bond_order": 0.78, "charge": -0.93, "hydrogen_bonds_accepted": 0, "angle_from_the_leaving_atom": 86}, {"atoms": "Si2–N3", "group": "NH(Si)", "length_ang": 1.74, "bond_order": 0.7, "charge": -1.2, "hydrogen_bonds_accepted": 0, "angle_from_the_leaving_atom": 91}, {"atoms": "Si2–N5", "group": "NH(Si)", "length_ang": 1.724, "bond_order": 0.79, "charge": -1.18, "hydrogen_bonds_accepted": 0, "angle_from_the_leaving_atom": 91}, {"atoms": "Si2–O11", "group": "OH₂", "length_ang": 1.907, "bond_order": 0.4, "charge": -0.7, "hydrogen_bonds_accepted": 0, "angle_from_the_leaving_atom": 178}]}, {"point": "saddle 2", "what": "Between the two ends of its descents, Si2–N7 breaks and H31 moves from O11 to F10.", "unstable_mode_per_cm": "137i", "that_mode_mostly_changes": ["Si2–N7"], "free_energy_at_25_C_kJ_per_mol": {"ωB97M-V": 41.2, "PBE0-D3(BJ)": 46.4, "r²SCAN-D4": 37.9, "LC-ωPBE-D3(BJ)": 46.2, "ωB97M-V in C-PCM": 42.0}, "energy_without_thermal_terms_by_ωB97M-V_kJ_per_mol": -30.8, "note": "By ωB97M-V, with the thermal terms, it lies under a neighbouring minimum, and so is no barrier from that side.", "centre": "Si2", "centre's_charge": 1.79, "centre's_neighbours": [{"atoms": "Si2–N7", "group": "NH₂(Si), which leaves", "length_ang": 2.368, "bond_order": 0.22, "charge": -0.97, "hydrogen_bonds_accepted": 0}, {"atoms": "Si2–O1", "group": "OH", "length_ang": 1.651, "bond_order": 0.76, "charge": -0.92, "hydrogen_bonds_accepted": 0, "angle_from_the_leaving_atom": 80}, {"atoms": "Si2–N3", "group": "NH(Si)", "length_ang": 1.732, "bond_order": 0.72, "charge": -1.2, "hydrogen_bonds_accepted": 0, "angle_from_the_leaving_atom": 85}, {"atoms": "Si2–N5", "group": "NH(Si)", "length_ang": 1.72, "bond_order": 0.79, "charge": -1.17, "hydrogen_bonds_accepted": 0, "angle_from_the_leaving_atom": 84}, {"atoms": "Si2–O11", "group": "OH", "length_ang": 1.746, "bond_order": 0.56, "charge": -0.81, "hydrogen_bonds_accepted": 1, "angle_from_the_leaving_atom": 177}], "other_changing_bonds": [{"atoms": "F10–H31", "length_ang": 1.064, "bond_order": 0.49}, {"atoms": "O11–H31", "length_ang": 1.305, "bond_order": 0.33}]}, {"point": "the products' complex", "molecules": "Si₃H₁₀N₂O₂ + SiH₆N⁺ + F⁻ + 3 H₂O", "free_energy_at_25_C_kJ_per_mol": {"ωB97M-V": -23.5, "PBE0-D3(BJ)": -23.7, "r²SCAN-D4": -31.4, "LC-ωPBE-D3(BJ)": -21.5, "ωB97M-V in C-PCM": -16.7}, "energy_without_thermal_terms_by_ωB97M-V_kJ_per_mol": -88.5, "centre": "Si2", "centre's_charge": 1.83, "centre's_neighbours": [{"atoms": "Si2–N7", "group": "NH₃(Si), which leaves", "length_ang": 3.811, "bond_order": 0, "charge": -0.8, "hydrogen_bonds_accepted": 0}, {"atoms": "Si2–O1", "group": "OH", "length_ang": 1.653, "bond_order": 0.72, "charge": -0.91, "hydrogen_bonds_accepted": 1}, {"atoms": "Si2–N3", "group": "NH(Si)", "length_ang": 1.717, "bond_order": 0.75, "charge": -1.2, "hydrogen_bonds_accepted": 0}, {"atoms": "Si2–N5", "group": "NH(Si)", "length_ang": 1.714, "bond_order": 0.77, "charge": -1.2, "hydrogen_bonds_accepted": 0}, {"atoms": "Si2–O11", "group": "OH", "length_ang": 1.637, "bond_order": 0.78, "charge": -0.94, "hydrogen_bonds_accepted": 0}]}], "barrier": {"at_25_C_kJ_per_mol": {"ωB97M-V": 61.4, "PBE0-D3(BJ)": 67.0, "r²SCAN-D4": 60.5, "LC-ωPBE-D3(BJ)": 65.2, "ωB97M-V in C-PCM": 66.3}, "range_over_the_methods_kJ_per_mol": 6.5, "that_range_as_percent_of_ωB97M-V's_barrier": 11, "by_ωB97M-V_it_runs": "from the separate reactants to saddle 1", "its_parts_by_ωB97M-V_kJ_per_mol": {"energy_in_a_vacuum": 31.0, "the_continuum": -46.0, "zero_point_energy": 17.3, "thermal_enthalpy": -2.2, "minus_T_times_entropy": 61.3}, "the_same_rise_by_the_structures'_B3LYP-D4_kJ_per_mol": 61.9}, "rates": [{"celsius": 25, "barrier_by_ωB97M-V_kJ_per_mol": 61.4, "log10_of_the_rate_per_second_with_1_mol_per_L_of_etchant": {"ωB97M-V": 2.0, "PBE0-D3(BJ)": 1.0, "r²SCAN-D4": 2.2, "LC-ωPBE-D3(BJ)": 1.4, "ωB97M-V in C-PCM": 1.2}, "log10_of_the_dilute_rate_constant_from_the_separate_reactants_by_ωB97M-V_L_per_mol_s": 2.0}, {"celsius": 80, "barrier_by_ωB97M-V_kJ_per_mol": 73.0, "log10_of_the_rate_per_second_with_1_mol_per_L_of_etchant": {"ωB97M-V": 2.1, "PBE0-D3(BJ)": 1.2, "r²SCAN-D4": 2.2, "LC-ωPBE-D3(BJ)": 1.5, "ωB97M-V in C-PCM": 1.3}}], "net_reaction": {"about": "That bond's reaction with the neutral reagent, between separate molecules in the continuum with no explicit water, each at 1 mol/L but for water, which is pure. Against eight measured equilibria, ωB97M-V's net reactions are 28 kJ/mol (109%) too favourable for the four in which HF replaces a borate's OH, and 6 (47%) off on average for the rest.", "smiles": "O + O[Si](N[SiH3])(N[SiH3])N[SiH3] >> N[SiH3] + O[Si](O)(N[SiH3])N[SiH3]", "free_energy_at_25_C_kJ_per_mol": {"ωB97M-V": -36.5, "PBE0-D3(BJ)": -31.5, "r²SCAN-D4": -39.7, "LC-ωPBE-D3(BJ)": -28.9, "CCSD(T)": -36.4, "ωB97M-V in C-PCM": -41.7}, "energy_without_thermal_terms_by_ωB97M-V_kJ_per_mol": -18.3}, "other_saddles_or_held_points": {"about": "These are the structures' own B3LYP-D4 energies, with no thermal terms, above the reactants' complex. None is on the paths above.", "list": [{"between": ["the products' complex", "an adduct"], "is_a_saddle": true, "energy_kJ_per_mol": 28.0, "changing_bonds_ang": ["Si–N 2.38"]}, {"between": ["the reactants' complex", "an adduct"], "is_a_saddle": true, "energy_kJ_per_mol": 47.9, "changing_bonds_ang": ["Si–O 2.61"]}]}, "starts_in_the_search": 9744, "series": ["Si(OH)–NHSiH₃, with NHSiH₃ or OSiH₃ on the centre, in which what changes is the number of OSiH₃ groups on the centre", "Si(OH)–NHSiH₃, with OH or NHSiH₃ on the centre, in which what changes is the number of NHSiH₃ groups on the centre", "Si(NHSiH₃)₂(OH)–NHSiH₃ with each etchant"], "structures_ang": {"the separate cluster": ["O -1.642 1.956 1.097", "Si -0.668 0.777 0.466", "N 0.678 0.468 1.483", "Si 1.317 -1.089 1.892", "N -0.124 1.355 -1.051", "Si 1.510 1.366 -1.620", "N -1.495 -0.709 0.227", "Si -1.572 -1.609 -1.249", "H -2.091 1.777 1.937", "H 1.152 1.270 1.901", "H 2.598 -0.873 2.610", "H 1.571 -1.911 0.683", "H 0.411 -1.870 2.775", "H -0.816 1.770 -1.677", "H 2.138 0.027 -1.495", "H 1.485 1.760 -3.050", "H 2.373 2.328 -0.883", "H -2.014 -1.101 1.014", "H -2.256 -2.893 -0.956", "H -2.333 -0.905 -2.315", "H -0.219 -1.894 -1.790"], "the reactants' complex": ["O -1.288 0.147 0.262", "Si 0.015 -0.848 0.099", "N 0.656 -0.868 -1.488", "Si 0.572 -2.175 -2.619", "N -0.570 -2.405 0.504", "Si -2.219 -2.931 0.552", "N 1.304 -0.301 1.124", "Si 2.946 -0.874 0.931", "O -1.565 2.038 -1.601", "F 1.117 2.310 -1.981", "O 1.574 2.442 0.340", "O -0.389 3.761 1.574", "O -1.658 1.567 2.572", "H -1.427 0.846 -0.439", "H 1.044 0.009 -1.844", "H 1.277 -3.383 -2.121", "H 1.221 -1.722 -3.874", "H -0.826 -2.577 -2.925", "H 0.123 -3.094 0.801", "H -2.957 -2.426 1.741", "H -2.225 -4.414 0.599", "H -2.950 -2.472 -0.654", "H 1.037 -0.150 2.101", "H 3.609 -0.159 -0.185", "H 3.003 -2.331 0.644", "H 3.669 -0.598 2.195", "H -2.016 1.710 -2.394", "H -0.631 2.178 -1.874", "H 1.338 2.386 -0.932", "H 0.844 2.964 0.787", "H 1.481 1.514 0.678", "H -0.926 3.021 1.961", "H -0.977 4.191 0.934", "H -2.605 1.649 2.761", "H -1.600 0.993 1.770"], "saddle 1": ["O 0.325 -0.915 1.669", "Si 0.945 -0.584 0.219", "N 0.502 0.927 -0.420", "Si 0.826 1.596 -1.983", "N 1.212 -1.828 -0.907", "Si 0.262 -2.518 -2.191", "N 2.731 -0.285 0.767", "Si 3.042 1.391 1.441", "O -1.737 2.181 1.179", "F -1.716 0.099 2.690", "O -1.639 -1.231 -0.604", "O -3.146 -1.830 1.693", "O -2.973 1.210 -1.053", "H -0.512 -0.490 2.061", "H -0.184 1.452 0.138", "H 1.075 3.053 -1.856", "H -0.297 1.411 -2.940", "H 2.031 0.929 -2.532", "H 2.134 -2.264 -0.844", "H -0.714 -3.549 -1.767", "H 1.264 -3.213 -3.048", "H -0.398 -1.491 -3.026", "H 3.377 -0.446 -0.019", "H 1.884 1.746 2.277", "H 3.224 2.278 0.281", "H 4.280 1.276 2.239", "H -1.776 1.423 1.831", "H -2.008 2.974 1.663", "H 2.993 -0.997 1.464", "H -2.146 -1.556 0.172", "H -2.064 -0.375 -0.829", "H -2.647 -1.104 2.158", "H -2.922 -2.640 2.175", "H -2.656 1.704 -1.824", "H -2.572 1.666 -0.272"], "intermediate 1": ["O 0.299 -0.734 1.617", "Si 0.656 -0.401 0.048", "N 0.609 1.265 -0.452", "Si 1.271 1.919 -1.906", "N 1.142 -1.587 -1.106", "Si 0.228 -2.275 -2.408", "N 2.567 -0.189 0.662", "Si 2.880 1.355 1.544", "O -3.052 1.432 2.060", "F -2.050 -0.860 2.677", "O -1.138 -0.679 -0.535", "O -2.662 -2.378 0.724", "O -2.784 1.328 -0.615", "H -0.637 -0.773 1.966", "H -0.181 1.797 -0.081", "H 0.462 1.636 -3.123", "H 2.618 1.333 -2.115", "H 1.384 3.394 -1.774", "H 2.112 -1.895 -1.088", "H -0.868 -3.173 -1.964", "H 1.189 -3.092 -3.195", "H -0.356 -1.255 -3.314", "H 3.207 -0.246 -0.139", "H 1.695 1.745 2.324", "H 3.265 2.373 0.549", "H 4.020 1.095 2.456", "H -2.657 0.553 2.337", "H -2.505 2.106 2.490", "H 2.805 -0.997 1.250", "H -1.694 -1.409 -0.108", "H -1.743 0.129 -0.626", "H -2.283 -3.259 0.857", "H -2.501 -1.877 1.580", "H -2.895 1.470 0.365", "H -2.399 2.150 -0.957"], "saddle 2": ["O 0.106 0.009 1.541", "Si 0.597 -0.195 -0.022", "N 0.647 1.287 -0.915", "Si 0.165 2.848 -0.362", "N 1.579 -1.523 -0.502", "Si 1.172 -2.720 -1.686", "N 2.605 0.589 0.957", "Si 3.700 1.348 -0.201", "O -3.924 1.198 0.499", "F -2.580 0.437 -1.730", "O -0.861 -0.847 -0.728", "O -2.223 -2.684 0.698", "O -2.534 -0.411 2.180", "H -0.847 -0.151 1.742", "H 0.599 1.165 -1.929", "H 0.855 3.160 0.915", "H -1.296 2.982 -0.109", "H 0.541 3.855 -1.386", "H 2.537 -1.580 -0.169", "H 0.089 -3.639 -1.253", "H 2.398 -3.529 -1.908", "H 0.763 -2.131 -2.988", "H 3.030 -0.174 1.492", "H 3.301 2.758 -0.390", "H 3.664 0.609 -1.481", "H 5.095 1.315 0.314", "H -3.506 0.961 -0.359", "H -4.856 0.949 0.402", "H 2.260 1.254 1.655", "H -1.304 -1.599 -0.251", "H -1.790 -0.123 -1.289", "H -1.665 -3.339 1.146", "H -2.418 -1.998 1.380", "H -2.799 -0.277 3.102", "H -3.103 0.193 1.634"], "the products' complex": ["O 0.682 0.858 -0.617", "Si 0.604 -0.714 -1.121", "N 1.797 -1.456 -0.133", "Si 3.044 -0.706 0.803", "N 1.010 -0.958 -2.768", "Si 2.570 -1.326 -3.422", "N -0.673 1.290 1.858", "Si -0.124 0.562 3.438", "O -0.904 2.602 -1.857", "F -2.553 -0.171 0.729", "O -0.914 -1.300 -0.946", "O -3.308 1.687 -0.968", "O -3.027 -1.851 2.723", "H -3.345 -1.306 3.457", "H 1.830 -2.476 -0.156", "H 3.923 0.164 -0.020", "H 2.499 0.145 1.892", "H 3.863 -1.784 1.409", "H 0.249 -0.896 -3.445", "H 2.505 -1.147 -4.894", "H 3.002 -2.721 -3.140", "H 3.612 -0.426 -2.865", "H -0.942 2.279 1.947", "H -1.283 0.676 4.343", "H 0.224 -0.836 3.131", "H 1.027 1.357 3.899", "H -0.871 2.528 -2.823", "H -1.808 2.280 -1.599", "H -3.083 0.955 -0.336", "H -1.527 -0.897 -0.273", "H 0.138 1.527 -1.120", "H -3.850 1.272 -1.656", "H 0.032 1.239 1.088", "H -1.511 0.767 1.462", "H -2.889 -1.214 1.979"]}, "run_times": ["search by a learned potential (OrbMol-v2) plus a model of solvation (35 atoms): 1,301 s on 32 vCPUs (AMD EPYC).", "convergence of saddles, with the descents to their ends, by B3LYP-D4 in C-PCM water, in PySCF, 4 runs (35 atoms): 746 to 950 s each on 16 vCPUs (AMD EPYC, Intel Xeon).", "relaxation of the lowest candidates by B3LYP-D4 in C-PCM water, in PySCF, 3 runs (35 atoms): 544 to 762 s each on 16 vCPUs (AMD EPYC, Intel Xeon).", "vibrations by B3LYP-D4 in C-PCM water, in PySCF, 5 runs (35 atoms): 995 to 1,363 s each on 32 vCPUs (AMD EPYC).", "search by a learned potential (OrbMol-v2) plus a model of solvation, 3 runs (14 to 21 atoms): 182 to 386 s each on 16 vCPUs (AMD EPYC, Intel Xeon).", "relaxation of the lowest candidates by B3LYP-D4 in C-PCM water, in PySCF, 2 runs (17 to 21 atoms): 159 to 268 s each on 8 vCPUs (AMD EPYC, Intel Xeon).", "vibrations by B3LYP-D4 in C-PCM water, in PySCF, 2 runs (17 to 21 atoms): 153 to 590 s each on 16 vCPUs (AMD EPYC).", "relaxation of the lowest candidates by B3LYP-D4 in C-PCM water, in PySCF, 3 runs (3 to 14 atoms): 17 to 144 s each on 4 vCPUs (AMD EPYC).", "vibrations by B3LYP-D4 in C-PCM water, in PySCF, 3 runs (3 to 14 atoms): 7 to 233 s each on 4 vCPUs (AMD EPYC).", "search by a learned potential (OrbMol-v2) plus a model of solvation, 2 runs (3 to 7 atoms): 10 to 22 s each on 4 vCPUs (AMD EPYC).", "def2-TZVPD single points in PySCF, in four functionals in SMD water, and in ωB97M-V also in C-PCM and a vacuum, 5 runs (35 atoms): 806 to 1,271 s each on 8 vCPUs (AMD EPYC, Intel Xeon).", "def2-TZVPD single points in PySCF, in four functionals in SMD water, and in ωB97M-V also in C-PCM and a vacuum, 5 runs (3 to 21 atoms): 18 to 274 s each on 4 vCPUs (AMD EPYC)."]}